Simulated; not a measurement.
{"step": "Al(CH3)2Cl* → Al(CH3)Cl* + CH3*", "covered_by": "I*, 8 in the cell, or 5.7 a nm²", "face": "Al₃Ta(110)", "about": "Part of a network of reactions for the thermal atomic layer deposition of Al3Ta on itself. The slab was cut from the crystal at rev-vdW-DF2's lattice (a = 3.846, c = 8.550 Å), and is 8.1 Å thick, with its lowest 57% of atoms held and Al outermost. In rev-vdW-DF2 it had the lowest surface energy of 23 endings of 9 low-index faces that aren't polar, each in its smallest cell, at chemical potentials midway between those of the film's equilibria with its two neighbouring solids. In rev-vdW-DF2's tests of this slab with Cl, CO and an adatom, a finer k-mesh than the energies' moved an energy of adsorption by up to 0.01 eV (0.7%), a wider cell (where the site was the same) by 0.01 eV (0.6%), and more held layers by 0.04 eV (2.3%), where the percentages are of those energies' mean size.", "method": "Plane-wave PAW DFT in our DFT code. rev-vdW-DF2 made the structures and vibrations, from starts that learned potentials proposed, and r²SCAN+rVV10, optB88-vdW and RPBE are single points on those structures. optB88-vdW is close kin to rev-vdW-DF2, so their agreement shows little. RPBE has no dispersion, so it binds large fragments too weakly, to the slab and to each other. A star marks what is adsorbed. Energies are electronic, with no zero-point energy unless they say so. PET-MAD ran with D3 dispersion. The slab is Al66Ta18, with its lowest 48 atoms held, in a cell of 1.40 nm² by 27.5 Å, with a dipole correction. Its k-mesh is 2×2 shifted for structures and 3×3 for energies, which are extrapolated from a Gaussian smearing of 0.2 eV. Each energy had a search for lower electronic states. rev-vdW-DF2's also tested for a magnet, and the other methods have spin only where it found one. In a bond or a structure the slab's atoms are marked (s) and the layer's (l), and z is from the slab's highest atom under the layer alone. Atoms count as bonded within 1.22 times the sum of their covalent radii plus 0.1 Å, and hollows of different stacking aren't told apart. Wavenumbers are with the slab held still, so by the reduced mass the stretch of a bond to one of its atoms is too low, by up to about half where that atom is much the lighter. The layer is held still too, so the stretch of a heavy atom's bond to one of its light atoms can be several times too low. The layer's copies are spectators, and whatever the equation names is added to them. Every structure has that same count, which stay whole on the slab but are arranged anew, and its energy is taken against the layer alone, as its own search arranged it, which needn't be the lowest way. What is added can squeeze the spectators into the rest of a small cell, which can cost more than on a wide face at this coverage. Only a metal atom that is added, bare or in a complex, may bond to spectators, and not if one of its ligands is their like. Any other bond to one counts as another species, and so as another step. Whether such a layer would form, or last at a process's temperature, isn't tested here. Each reactant and product is at its lowest found, in a cell of its own with the whole layer. But Al(CH3)2Cl* was sought by landing the free molecule, so a lower form may lie behind a barrier. A path may pass through such a form, and the values still count from the given one.", "the_layer_alone_in_rev-vdW-DF2": {"copies_by_their_bonds": {"I to 2 Al": 4, "I to 2 Al and 1 Ta": 2, "I to 1 Al": 2}}, "search": "The learned potential PET-MAD began 18 scans and 40 guesses with the bonds half made, tried tops in 80 further arrangements of the spectators, and refined the lowest. A further search put DFT's top on the clean face among the spectators. DFT tried only the lowest few paths, and a lower one may exist. Moves between sites, of the spectators too, are taken to be faster than the step.", "known_errors": ["Against 15 barriers of small molecules on Ru, Rh, Ir and NiAl, derived from measurements (three are those of functionals that match molecular beams, one of them RPBE), the mean absolute error was 0.41 eV (46% of the mean size) in rev-vdW-DF2, 0.50 (55%) in r²SCAN+rVV10, 0.35 (39%) in optB88-vdW and 0.16 (18%) in RPBE. On average rev-vdW-DF2 put the 7 from the gas 0.56 eV (77%) too low, the 5 splittings on the surface 0.29 eV (31%) too low and the 3 recombinations 0.28 eV (22%) too high. In rev-vdW-DF2, 29 differences between them of over 0.2 eV (0.87 on average) were 58% off, and 86% had the right sign. So rev-vdW-DF2 missed our pass mark (0.2 eV and 25%, with differences under 50% off and 85% right in sign). RPBE met it. Trends between faces are barely tested. No measured case had a halogen, a precursor or a large ligand, or was on Mo or a silicide.", "In all 26 whole reactions that were checked against tabulated enthalpies (of metal halides, carbonyls and RuO₄), all four methods put the way from the gaseous precursor to the film too far uphill, by a mean 1.6 to 1.9 eV a molecule (47% to 57% of the mean size). Their spread doesn't show this error, and how it's shared among the steps is unknown.", "That check is of clean faces. Among spectators only two values were checked, water's binding among O on Ru and CO's barrier to burning among O on Rh (with 0.44 of a layer, against the measured 0.5), and the mean absolute error was 0.18 eV (20% of the mean size) in rev-vdW-DF2, 0.33 (37%) in r²SCAN+rVV10, 0.18 (21%) in optB88-vdW and 0.27 (30%) in RPBE. These are too few for a pass.", "A lower arrangement may exist. A fragment that is no step's reactant has seldom had such a start.", "Of 161 random states and tops on covered faces, a search twice as long from another seed found one lower by over 0.1 eV for 29 (18%), by 1.12 eV at most, and only a higher one for 25. It found one for 1 of the 2 that had none.", "In 14 random cases with no spin in the narrower cells, VASP's r²SCAN+rVV10 gave the saddles' heights over their two ends within 0.008 eV of this program's on average (1.0% of their mean size), and 0.04 eV at worst."], "outcome": "The top is a saddle that was converged on DFT's forces, with a negative curvature along its mode. DFT relaxations from its two sides gave the structures before and after it. Those could stop at 0.05 eV/Å, so either may be a shelf and no true minimum. The saddle's mode hardly changes the reacting Al–C distance, so it's mainly another motion, such as a turn, a slide or an approach to the slab.", "top_above_the_reactants_eV": {"covered": {"r²SCAN+rVV10": 1.12, "optB88-vdW": 1.07, "RPBE": 1.47}, "clean": {"rev-vdW-DF2": 0.43, "r²SCAN+rVV10": 0.47, "optB88-vdW": 0.45, "RPBE": 0.39}}, "top_above_the_free_molecule_eV": {"covered": {"rev-vdW-DF2": 0.23, "r²SCAN+rVV10": 0.26, "optB88-vdW": 0.15, "RPBE": 1.69, "range": "1.54 eV, 264% of their mean size (0.11 eV without RPBE)", "signs": "agree"}, "clean": {"rev-vdW-DF2": -1.08, "r²SCAN+rVV10": -1.23, "optB88-vdW": -1.03, "RPBE": -0.23}}, "rise_of_the_top_from_the_clean_face_eV": {"rev-vdW-DF2": 1.32, "r²SCAN+rVV10": 1.48, "optB88-vdW": 1.18, "RPBE": 1.92, "range": "0.74 eV, 50% of their mean size (0.30 eV without RPBE)", "signs": "agree"}, "rates": {"about": "By transition-state theory, at kT/h over the highest in free energy of the top and the two sides, with no tunnelling, diffusion or count of equivalent paths. Where two fragments meet, a constant is per site, and is to be multiplied by both coverages. The adsorbate's atoms vibrate harmonically on a rigid slab, with imaginary modes and those under 50 cm⁻¹ raised to that, which understates the entropy of what is loosely bound. They leave out the layer's own vibrations and the entropy of its arrangements. The products apart have no energy here, so no rise to them is counted.", "°C": [200, 300, 400], "forward": {"rev-vdW-DF2_zero_point_change_to_the_top_eV": -0.01, "rev-vdW-DF2_prefactor_over_the_top_at_300_°C_per_s": "3.2e+12", "log10_rate_constant_per_s": {"rev-vdW-DF2": [1.7, 3.6, 5.0], "r²SCAN+rVV10": [0.7, 2.8, 4.2], "optB88-vdW": [1.2, 3.2, 4.6], "RPBE": [-3.1, -0.4, 1.5], "range": [4.8, 4.0, 3.5], "range_without_RPBE": [1.0, 0.8, 0.8]}}, "from_the_gas": {"about": "Of an ideal gas that is trapped at every collision, and then either leaves or takes this step, on 15 sites a nm². It assumes a free way to where the path begins, which may be a ready hole in the layer, so the real chance may be orders of magnitude lower.", "collisions_per_site_and_s_at_10_Pa": [8400.0, 7600.0, 7000.0], "log10_chance_per_collision_if_the_way_in_is_free": {"rev-vdW-DF2": [-8.4, -7.8, -7.3], "r²SCAN+rVV10": [-8.7, -8.0, -7.5], "optB88-vdW": [-7.5, -7.1, -6.7], "RPBE": [-23.9, -20.6, -18.2], "range": [16.4, 13.5, 11.5], "range_without_RPBE": [1.2, 0.9, 0.8]}}}, "in_rev-vdW-DF2": {"apart": {"Al(CH3)2Cl*": "Cl to 1 Al; Al to a spectator's I", "CH3*": "C to 1 Al"}, "along_the_path": {"before": {"parting_Al1–C6_Å": 1.96, "bonded": "Cl to 1 Al; Al to a spectator's I"}, "top": {"eV_against_the_top_on_the_structures_mesh": 0.0, "parting_Al1–C6_Å": 1.95, "bonded": "Cl to 1 Al"}, "after": {"eV_against_the_top_on_the_structures_mesh": -0.46, "parting_Al1–C6_Å": 3.17, "bonded": "Al to 3 Al and 1 Ta; C to 1 Al; Cl to 1 Al"}}, "at_the_top": {"bonds_to_the_slab_Å": {"Cl10–Al(s)": [2.47]}, "own_bonds_Å": {"Al1–C2": 1.94, "Al1–C6": 1.95, "Al1–Cl10": 2.26}, "bader_charge_e": -0.15, "bader_charges_e": {"Al1": 2.16, "C2": -0.75, "C6": -0.76, "Cl10": -0.89}, "work_function_eV": {"the_layer_alone": 5.06, "with_it": 4.62}, "wavenumbers_cm-1": "16i 56 58 74 111 115 146 156 158 172 189 334 559 569 633 673 708 719 1168 1176 1372 1384 1388 1399 2908 2913 2994 3010 3033 3050", "to_the_nearest_spectators_Å": ["H8–I(l) 3.04", "H3–I(l) 3.17", "H9–I(l) 3.29"]}}, "notes": ["Al(CH3)2Cl* is bound differently on the clean face (Al to 3 Al and 1 Ta; C to 1 Al; Cl to 1 Al), so the two faces' values are of unlike states.", "On the clean face, the Al–C distance is already 2.66 Å in the minimum before the saddle, which is past what counts as a bond.", "The two faces' tops are bound in unlike ways, so their difference includes a change of path.", "In RPBE the reactant lies above the free molecule at this structure, so barriers and rates from that state mean little there."], "doubts": ["The barrier to getting through the layer from the gas has no estimate here, and may be what limits this step.", "Some of these results are doubtful; see the notes after them."], "notes_on_the_results": {"doubts": ["Al(CH3)2Cl*, with the layer, moves an atom of the slab by about 1.74 Å, so it doesn't simply lie on the face as that was cut.", "The top, with the layer, moves an atom of the slab by about 1.73 Å, so it doesn't simply lie on the face as that was cut."]}, "run_times": ["a search for a fragment's layers with the learned potential PET-MAD (102 atoms): 1,970 s on 16 vCPUs (AMD EPYC).", "anneals by molecular dynamics, and relaxations with a learned potential, and not DFT (92 atoms): 148 s on one shared H100.", "relaxations with a learned potential, and not DFT (92 atoms): 1 s on one shared H100.", "rev-vdW-DF2 relaxation of a slab in our DFT code, 5 runs (92 atoms): 88 to 158 s each on 16 vCPUs (AMD EPYC, Intel Xeon).", "rev-vdW-DF2 single point on a slab in our DFT code, with a search for lower electronic states, 4 runs (92 to 102 atoms): 44 to 348 s each on 16 vCPUs (AMD EPYC, Intel Xeon).", "a search for a fragment's poses with the learned potential PET-MAD (94 atoms): 876 s on 16 vCPUs (AMD EPYC).", "a search for a step's saddles with the learned potential PET-MAD, 3 runs (94 to 102 atoms): 531 to 2,169 s each on 16 vCPUs (AMD EPYC, Intel Xeon).", "a search for a fragment's poses among spectators with the learned potential PET-MAD (102 atoms): 571 s on 16 vCPUs (Intel Xeon).", "rev-vdW-DF2 search for a saddle and its ends in our DFT code, with the learned potential PET-MAD choosing the steps, 2 runs (102 atoms): 1,571 to 4,017 s each on 16 vCPUs (Intel Xeon).", "r²SCAN+rVV10 single point on a slab in our DFT code, with a search for lower electronic states, 2 runs (92 to 102 atoms): 334 to 569 s each on 16 vCPUs (Intel Xeon).", "optB88-vdW single point on a slab in our DFT code, with a search for lower electronic states, 2 runs (92 to 102 atoms): 165 to 250 s each on 16 vCPUs (Intel Xeon).", "RPBE single point on a slab in our DFT code, with a search for lower electronic states, 2 runs (92 to 102 atoms): 43 to 107 s each on 16 vCPUs (AMD EPYC, Intel Xeon).", "rev-vdW-DF2 force constants of an adsorbate by finite differences in our DFT code, 2 runs (102 atoms): 509 to 926 s each on 16 vCPUs (Intel Xeon)."]}